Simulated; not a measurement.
{"formula": "Ca2Au3Zn5", "space_group": "P-4m2", "property": "electric field gradients and quadrupole couplings", "method": {"name": "r²SCAN", "program": "dft", "known_error": "These runs use's own PAW data, which differ from the ground state's."}, "notes": ["The gradients are for atoms at rest. Vzz is the tensor's principal value of largest size. A coupling is the size of eQVzz/h, for the isotope's tabulated quadrupole moment Q (Stone, IAEA, INDC(NDS)-0833, 2021). A site's number counts its element's sites in the structure's order.", "Spin–orbit coupling is left out, which can move the gradients at and beside Au. In our tests it moved some heavy elements' by next to nothing, and Bi's in Bi₂Se₃ by over half.", "At Ca, Zn1, Zn2, Zn3 and Zn4, a coarser mesh of k-points may change the gradient by up to a quarter, or by 0.04 × 10²¹ V/m² where it is small."], "values": {"sites": {"Ca": {"Vzz_1e21_V_per_m2": 2.01, "asymmetry": 0.22, "isotope": "43Ca", "quadrupole_coupling_size_MHz": 1.99, "highest_NQR_line_MHz": 0.424}, "Au1": {"Vzz_1e21_V_per_m2": 1.27, "asymmetry": 0.0, "Vzz_axis": "along c", "isotope": "197Au", "quadrupole_coupling_size_MHz": 16.8, "highest_NQR_line_MHz": 8.38}, "Au2": {"Vzz_1e21_V_per_m2": -24.6, "asymmetry": 0.36, "Vzz_axis": "along c (towards a neighbouring Zn)", "isotope": "197Au", "quadrupole_coupling_size_MHz": 326, "highest_NQR_line_MHz": 167}, "Zn1": {"Vzz_1e21_V_per_m2": 1.19, "asymmetry": 0.0, "isotope": "67Zn", "quadrupole_coupling_size_MHz": 3.5, "highest_NQR_line_MHz": 1.05}, "Zn2": {"Vzz_1e21_V_per_m2": -3.0, "asymmetry": 0.0, "isotope": "67Zn", "quadrupole_coupling_size_MHz": 8.84, "highest_NQR_line_MHz": 2.65}, "Zn3": {"Vzz_1e21_V_per_m2": -2.68, "asymmetry": 0.0, "isotope": "67Zn", "quadrupole_coupling_size_MHz": 7.9, "highest_NQR_line_MHz": 2.37}, "Zn4": {"Vzz_1e21_V_per_m2": -3.81, "asymmetry": 0.07, "isotope": "67Zn", "quadrupole_coupling_size_MHz": 11.2, "highest_NQR_line_MHz": 3.37}}}, "structure": {"cell": {"a": 4.026, "c": 11.996}, "sites": [["Ca", "2g", 0, 0.5, 0.2575], ["Au", "1a", 0, 0, 0], ["Au", "2g", 0, 0.5, 0.8413], ["Zn", "1b", 0.5, 0.5, 0], ["Zn", "1c", 0.5, 0.5, 0.5], ["Zn", "1d", 0, 0, 0.5], ["Zn", "2g", 0, 0.5, 0.6301]], "relaxed_in": "r²SCAN", "starting_structure": "a calculated one from the Alexandria database"}, "ground_state": {"method": "r²SCAN", "program": "dft", "energy_above_hull_meV_per_atom": 93, "magnetic_order": "none"}, "notes_on_the_results": {"notes": ["By Löwdin's projections in the DFT code, Au1's d orbitals hold 9.79 electrons, and dxy + dx²−y² − (dxz + dyz)/2 − dz² is +0.01, with z along the axis of Vzz; Au2's d orbitals hold 9.74 electrons, and dxy + dx²−y² − (dxz + dyz)/2 − dz² is +0.02, with z along the axis of Vzz. These counts move charge from anions to cations, so they compare only between sites with like neighbours, and to about 0.03 electron. A positive imbalance makes Vzz more positive, but uneven p orbitals, which aren't counted, often outweigh it.", "The gradient at Au1 and Au2 is less sure than the known error says. Those of linear gold(I) were 11 to 38% too small, and those of square-planar gold(III) up to 1.9 mm/s off, most of all where the measured one is near zero."]}, "run_times": {"this_property": ["r²SCAN single point with electric field gradients (10 atoms, 2,000 k-points): 2.4 min on 4 vCPUs (Intel Xeon).", "r²SCAN single point with electric field gradients on a coarser k-mesh as a check (10 atoms, 968 k-points): 60 s on 4 vCPUs (Intel Xeon).", "r²SCAN single point (10 atoms, 432 k-points): 61 s on 4 vCPUs (Intel Xeon).", "Together these used 18 vCPU-minutes."]}}